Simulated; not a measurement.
{"formula": "MgCO3", "space_group": "R-3c", "property": "the elastic constants, and the bulk, shear and Young's moduli", "method": {"name": "small strains, starting from the crystal as relaxed in BLYP", "program": "our DFT code", "run_in": "BLYP", "as_run": ["Our DFT code strained the relaxed crystal, in BLYP."], "by_quantity": ["bulk modulus: BLYP, Hill's mean"], "in_general": "The cell is strained slightly along each independent direction, its atoms are relaxed, and the elastic constants are read from the stresses, in the ground state's own method and magnetic order. The moduli are Hill's means for a dense polycrystal at 0 K. They say how a perfect crystal gives at first, and nothing of when it yields or breaks. Our DFT code, VASP or ABINIT gives the forces and stresses, and our own scripts fit the constants to them. Outside our DFT code they also relax the atoms, and they correct VASP's stress for its cutoff."}, "notes": ["Our DFT code strained the relaxed crystal, in BLYP."], "values": {"bulk_modulus_in_GPa": 99, "shear_modulus_in_GPa": 60, "Young's_modulus_in_GPa": 150}, "structure": {"cell": {"a": 4.71, "c": 15.368}, "sites": [["Mg", "6b", 0, 0, 0], ["C", "6a", 0, 0, 0.25], ["O", "18e", 0.2754, 0, 0.25]], "relaxed_in": "BLYP", "starting_structure": "a measured one from the Crystallography Open Database"}, "notes_on_the_results": {"notes": ["Elastic constants in GPa (atoms relaxed under strains of about 1%, x along a and y in the plane of a and b): C₁₁ = 228, C₁₂ = 67.9, C₁₃ = 48.1, C₃₃ = 140, C₄₄ = 46.3, C₁₄ = 12.8.", "A polycrystal, by Hill's mean: bulk modulus 99.3 GPa, shear modulus 60.1 GPa, Young's modulus 150 GPa, Poisson's ratio 0.25."]}, "run_times": {"this_calculation": ["Our DFT code, BLYP relaxation in a fixed cell for the elastic constants, 4 runs (10 atoms, 200 k-points): from 37 s (4 steps) to 51 s (5 steps) on 4 vCPUs (Intel Xeon), summing to 3.0 min."]}}